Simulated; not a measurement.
{"formula": "PbCO3", "space_group": "Pnma", "property": "relaxed structure and ground state", "method": {"name": "HSEsol", "program": "dft", "in_general": "The crystal is relaxed with density functional theory in a plane-wave PAW code, using HSEsol, a hybrid of PBEsol with a quarter of exact exchange at short range, with spin. DFT starts from a learned potential's guess (PET-MAD or PET-OMat) where that lies near the starting structure, and from the starting structure too where the guess goes far. A few collinear magnetic orders are tried wherever a moment survives, and the relaxation keeps the starting symmetry unless such an order lowers it. All this is at 0 K, for perfectly ordered crystals, without zero-point energy, spin–orbit coupling, a Hubbard U or long-range dispersion forces. Here r²SCAN relaxes each crystal first and searches its magnetic orders. HSEsol then relaxes it again on a coarser k-mesh, and its energy is corrected to the usual mesh by the change that r²SCAN shows between the two. In HSE06, where we tested it, that leaves an error of about 2 meV per atom in an insulator, and up to 20 in a metal. Where both functionals give a crystal no moments and a gap of over 0.15 eV, and r²SCAN shows that the coarser mesh displaces its structure, that is corrected in the same way.", "caveats": ["Spin–orbit coupling, which is left out, may narrow this gap. In our tests on 186 insulators with lead, pooled over methods from PBE and r²SCAN to hybrids and G₀W₀, it took 0.3 eV off the gap in the median, and up to 1.4.", "HSEsol keeps HSE06's screening length, which HSE06's authors chose partly by its agreement with 13 solids' measured band gaps, and this crystal may have been among them."]}, "values": {"volume_Å3_per_atom": 13.18, "density_g_per_cm3": 6.73, "formation_energy_eV_per_atom": -1.441, "band_gap_eV": 4.55, "least_direct_gap_eV": 4.66, "magnetic_order": "none"}, "structure": {"cell": {"a": 6.071, "b": 5.135, "c": 8.453}, "sites": [["Pb", "4c", 0.2463, 0.25, 0.0833], ["C", "4c", 0.0867, 0.25, 0.7404], ["O", "4c", 0.0945, 0.25, 0.5893], ["O", "8d", 0.0891, 0.0345, 0.8163]], "relaxed_in": "HSEsol", "starting_structure": "a measured one from the Crystallography Open Database", "before_relaxation": {"space_group": "Pnma", "cell": {"a": 6.141, "b": 5.179, "c": 8.492}, "sites": [["Pb", "4c", 0.2456, 0.25, 0.083], ["C", "4c", 0.0872, 0.25, 0.7378], ["O", "4c", 0.0965, 0.25, 0.587], ["O", "8d", 0.0889, 0.0356, 0.814]]}}, "measured": ["Measured at an unlisted temperature: a = 6.141 Å, b = 5.179 Å and c = 8.492 Å (Chevrier et al., Zeitschrift für Kristallographie, 1992; COD 9008411). The relaxed volume is 2.4% smaller. In the measured cell, the relaxed fractional coordinates put every atom within 0.03 Å of its measured place."], "notes_on_the_results": {"notes": ["Relaxed PbCO₃: space group Pnma, 20 atoms in the primitive cell, 13.18 Å³ per atom, 6.73 g/cm³", "Neighbours: Pb has 9 O at 2.57 to 2.74 Å. C has 3 O at 1.28 Å. O1 has 1 C at 1.28 Å and 3 Pb (1 at 2.57 and 2 at 2.74 Å). O2 has 1 C at 1.28 Å and 3 Pb (2 at 2.65 and 1 at 2.69 Å). The shortest Pb–C distance is 3.06 Å.", "Formation energy: −1.441 eV per atom, from fcc Pb (space group Fm-3m), graphite (space group P6_3/mmc) and O₂ molecules.", "Magnetism: no moments.", "r²SCAN had relaxed the crystal to 13.49 Å³ per atom.", "Band gap (HSEsol): 4.55 eV, indirect, from a point near k = (0, 0.27, 0) to Γ. The least direct gap is 4.66 eV, at Γ. Spin–orbit coupling, which is left out, may narrow this gap. In our tests on 186 insulators with lead, pooled over methods from PBE and r²SCAN to hybrids and G₀W₀, it took 0.3 eV off the gap in the median, and up to 1.4. On this structure r²SCAN's gap is 3.84 eV, and its least direct gap is 3.93 eV. Here k is in the reciprocal axes of the conventional cell."]}, "run_times": {"this_calculation": ["r²SCAN single point, 3 runs (20 atoms): from 8 s (18 k-points) to 18 s (150 k-points) on 4 vCPUs (Intel Xeon), summing to 39 s.", "r²SCAN relaxation (20 atoms, 36 k-points, 9 steps): 25 s on 4 vCPUs (Intel Xeon).", "r²SCAN relaxation (20 atoms, 144 k-points, 2 steps): 11 s on 16 vCPUs (Intel Xeon).", "HSEsol relaxation (20 atoms, 18 k-points, 8 steps): 2.8 min on 16 vCPUs (AMD EPYC).", "r²SCAN single point with band energies (20 atoms, 36 k-points, bands at 71 k-points): 5 s on 16 vCPUs (AMD EPYC).", "r²SCAN single point with band energies (20 atoms, 36 k-points, bands at 26 k-points): 14 s on 4 vCPUs (Intel Xeon).", "HSEsol single point with band energies (20 atoms, 24 k-points, bands at 3 k-points): 35 s on 16 vCPUs (AMD EPYC).", "Together these used 63 vCPU-minutes."]}}